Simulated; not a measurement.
{"formula": "MgPd4PtSb", "space_group": "P4/mmm", "property": "plasma frequency and Fermi velocity", "method": {"name": "r²SCAN", "program": "The DFT code and BoltzTraP2 26.3.1", "known_error": "In our tests on 28 metals, its plasma frequencies missed the measured ones by 13% in the median and were mostly too high, most of all in the magnets Fe and FeSn, at 1.7 and 2.6 times the measured."}, "notes": ["BoltzTraP2 interpolated the bands from 405 irreducible k-points. The sums over the Fermi surface are at 300 K, without spin–orbit coupling. The plasma frequency is Drude's, unscreened. All electrons are taken to have one mean free path λ, which isn't calculated. Correlations that make electrons heavier are left out."], "values": {"plasma_frequency_eV": 4.68, "rms_fermi_velocity_1e5_m_per_s": 7.49, "resistivity_times_mean_free_path_1e-16_ohm_m2": 17.6, "lowest_plasma_frequency_eV": 4.24, "highest_plasma_frequency_eV": 5.46, "resistivity_times_mean_free_path_along_best_axis_1e-16_ohm_m2": 13.6, "resistivity_times_mean_free_path_along_worst_axis_1e-16_ohm_m2": 20.7}, "structure": {"cell": {"a": 4.004, "c": 7.364}, "sites": [["Mg", "1a", 0, 0, 0], ["Pd", "4i", 0, 0.5, 0.2649], ["Pt", "1c", 0.5, 0.5, 0], ["Sb", "1d", 0.5, 0.5, 0.5]], "relaxed_in": "r²SCAN", "starting_structure": "a calculated one from the Open Quantum Materials Database"}, "ground_state": {"method": "r²SCAN", "program": "dft", "energy_above_hull_meV_per_atom": 12, "magnetic_order": "none"}, "notes_on_the_results": {"notes": ["The plasma frequency is 4.24 eV in the ab plane and 5.46 along c, with a root mean square of 4.68. On their own k-mesh, these sums have 0.25 states per eV and atom at the Fermi level.", "The resistivity times λ is 20.7 × 10⁻¹⁶ Ω m² in the ab plane and 13.6 along c, with a harmonic mean of 17.6."]}, "run_times": {"this_property": ["r²SCAN single point with band energies, 2 runs (7 atoms, 384 k-points): 15 s (bands at 175 k-points) and 20 s (bands at 75 k-points) on 4 vCPUs (AMD EPYC).", "r²SCAN single point with band energies, 3 runs (7 atoms, 384 k-points): from 9 s (bands at 405 k-points) to 12 s (bands at 320 k-points) on 16 vCPUs (AMD EPYC), summing to 31 s.", "BoltzTraP2, band interpolation and Boltzmann transport, 3 runs (7 atoms): from 9 s (5 bands, 75 irreducible k-points) to 11 s (6 bands, 175 irreducible k-points) on 4 vCPUs (AMD EPYC), summing to 30 s.", "Together these used 13 vCPU-minutes."]}}